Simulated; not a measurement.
{"formula": "ScPtSb", "space_group": "F-43m", "property": "point defect", "of": {"defect": "Se on Sb's site"}, "method": {"name": "DD-RSH-CAM supercell at one k-point, with the atoms held where r²SCAN left them after a search in PBEsol, and corrected for its size", "program": "VASP 6.6.1, with our DFT code for the band gap and the permittivities, our DFT code for the step to the valence-band top, and pydefect 0.10.1 for the correction", "known_error": "Seventeen donors' levels were 0.19 eV from measured ones on average, but the six deeper than 0.1 eV were 0.4 off and the worst 1.7. Any check of this hybrid's levels against measurement, here or in the notes, used r²SCAN's step from the supercell's highest filled level to the valence-band top. None was repeated with the hybrid's own step, which is used here. That step is calculated in our DFT code, and is taken to be the same in VASP."}, "notes": ["Charges from +1 to −1 were calculated, in a supercell of 48 atoms whose images lie 11.0 Å apart. There, at one mean-value k-point, away from Γ, VASP relaxed nine defect structures with PBEsol, and then, with r²SCAN, the best at each charge that the defect held. A relaxation stops, often at its first step in the second functional, once it is predicted to gain under 4 meV more in the first or 8 meV in the second, and that gain is counted. One that runs out of steps may have up to 50 meV left. The size correction (after Kumagai and Oba) uses a static permittivity of 18.7.", "Only the nearest neighbours are listed, so longer bonds may be left out.", "A shallow level's depth isn't the hybrid's own, since the model takes its mass and permittivity from the study in r²SCAN.", "The remaining notes are on the crystal's structure and ground state.", "With spin–orbit coupling a gap in r²SCAN is usually too narrow, so it needn't be nearer the real one than the gap without."], "caution": "Some of these results are doubtful; see the notes after them.", "structure": {"cell": {"a": 6.352}, "sites": [["Sc", "4a", 0, 0, 0], ["Pt", "4c", 0.25, 0.25, 0.25], ["Sb", "4b", 0.5, 0.5, 0.5]], "relaxed_in": "r²SCAN", "starting_structure": "a calculated one from the Materials Project"}, "values": {"host_band_gap_eV": 0.75, "stable_charges": null, "transition_levels": [{"charges": "+1/0", "above_valence_band_eV": 0.71, "below_conduction_band_eV": 0.04, "kind": "shallow donor"}]}, "ground_state": {"method": "r²SCAN", "program": "our DFT code", "energy_above_hull_meV_per_atom": 0, "magnetic_order": "none"}, "notes_on_the_results": {"notes": ["VASP then ran DD-RSH-CAM on two of the defect's structures and on the perfect cell, with the atoms held. Those are the states that were stable in r²SCAN or might become so, and the hybrid hasn't tested any other charge. The valence-band top is the perfect cell's highest level, moved by DD-RSH-CAM's own step from its k-point to the true top, and the gap of 0.8 eV is DD-RSH-CAM's by our DFT code. These values leave out spin–orbit coupling, which narrows the ground state's gap by 0.16 eV. The step from the perfect cell's highest filled level to the valence-band top is 0.58 eV, by two DD-RSH-CAM runs in our DFT code on r²SCAN's structures: the perfect supercell at its one k-point, and the crystal's own cell on a k-mesh. Having only one k-point shifts that level, usually downwards through the exact exchange, and counting the step from it cancels that error. DD-RSH-CAM's share of exact exchange falls from 100% at short range to 6% at long range, which is the inverse of the crystal's electronic permittivity, and is half way between at 0.4 Å. Where a band edge is made of d levels whose shell isn't full, DD-RSH-CAM's gap can be far too wide: by 1 to 3 eV in the monoxides from MnO to NiO (Liu et al., 2020, J. Phys.: Condens. Matter 32, 015502). In our tests it is 0.7 eV too wide in TiO₂, whose shell is empty, and in LiCoO₂, whose cobalt has no moment, it is 6.5 eV where HSE06 gives 4.2.", "The level (+1/0) is shallow: no deeper state of its electron was found, and a hydrogen-like model with a calculated band mass of 1.1 free-electron masses binds it by roughly 0.044 eV.", "Counting from the valence-band top, the study from r²SCAN's energies, in HSE06's gap of 0.9 eV, has (+1/0) shallow, about 0.044 eV from the conduction-band bottom by a hydrogen-like model.", "At a charge of +1, it has 4 Pt at 2.78 Å and 6 Sc at 3.17 Å, where Sb had 4 Pt at 2.75 Å and 6 Sc at 3.18 Å.", "In DD-RSH-CAM some of the charge is in a band at a charge of 0, so that state is left out.", "This method can miss carriers that trap themselves on low-spin Co in its oxides, so it may miss one on Pt here, and a shallow level may in truth be deep. At a charge of −1 the extra electrons spread widely from each of the search's usual starting structures that settled in PBEsol, whose conduction band lies too low. So four distorted starting structures were relaxed again at a k-point where that band lies 0.34 eV higher. The lowest structure that kept those electrons localised gave no such state back at the usual k-point, with its atoms held. A DX centre isn't ruled out.", "These further numbers aren't settled. A state at a charge of 0 isn't counted, since some of the charge is in a band. If it is counted, then by DD-RSH-CAM's own states, at +1 and 0, (+1/0) lies 0.21 eV below the conduction-band bottom. The energy of so spread an electron depends on the cell. At its one k-point, the perfect crystal's lowest empty level lies 0.04 eV above the conduction-band bottom, and the electron gains up to 0.12 eV by exchange with itself.", "This study doesn't settle the stable charges, so no value is given for them.", "The remaining notes are on the crystal's structure and ground state.", "Without spin–orbit coupling, a narrow gap in r²SCAN of a compound of Sb, Te, Hg or Tl can be too wide as well as too narrow."]}, "run_times": {"this_property": ["Our DFT code, r²SCAN DFPT permittivity and Born charges with their ground state (3 atoms, 7×7×7 k-mesh, further k-points of its own for the field's response): 14 s on 4 vCPUs (AMD EPYC).", "Our DFT code, RPA@r²SCAN dielectric matrix at one q-point with its ground state (3 atoms, 2×2×2 k-mesh, 575 empty bands, 150 eV screening cutoff): 5 s on 4 vCPUs (AMD EPYC).", "Our DFT code, DD-RSH-CAM single point (3 atoms, 6×6×6 k-mesh): 14 s on 16 vCPUs (AMD EPYC).", "Our DFT code, r²SCAN single point (3 atoms, 5×5×5 k-mesh): 4 s on 4 vCPUs (Intel Xeon).", "Our DFT code, HSE06 single point (3 atoms, 6×6×6 k-mesh): 6 s on 16 vCPUs (AMD EPYC).", "Our DFT code, r²SCAN single point with band energies (3 atoms, 7×7×7 k-mesh, bands at 4 k-points): 6 s on 4 vCPUs (AMD EPYC).", "Our DFT code, r²SCAN DFPT Γ-point phonons, permittivity and Born charges with their ground state (3 atoms, 7×7×7 k-mesh, further k-points of its own for the field's response): 21 s on 4 vCPUs (Intel Xeon).", "pydefect, finite-size charge corrections, 10 runs: 1 to 4 s each on 4 vCPUs, summing to 14 s.", "Our DFT code, DD-RSH-CAM single point of the perfect supercell for the step to the valence-band top (48 atoms, 1 k-point): 40 s on 16 vCPUs (Intel Xeon).", "Our DFT code, DD-RSH-CAM single point with band edges for the step to the valence-band top (3 atoms, 392 k-points): 26 s on 16 vCPUs (Intel Xeon).", "Its runs, timed or not, include those on the perfect crystal, and the semilocal search for the defect's structures."]}}